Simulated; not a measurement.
{"formula": "Tl3UI2F6", "space_group": "C2/m", "property": "refractive index and optical absorption", "method": {"name": "r²SCAN+U by independent particles, moved to HSE06's gap, without excitons, local fields, phonons or spin–orbit coupling", "program": "dft", "known_error": "We have no test on magnets, and in our tests on 54 other crystals with direct gaps over 1.2 eV, it missed the refractive index measured below the gap by 3% on average."}, "notes": ["Spin–orbit coupling, which is left out, splits a partly filled f shell, and may change the gap and this spectrum markedly.", "The onsets share the error of HSE06's gap. We have no test on such magnets, and in our tests on four magnetic dioxides of actinides HSE06 missed the measured gap by 0.3 eV on average.", "Coordinates of k are in the reciprocal axes of the conventional cell.", "The remaining notes are on the crystal's structure and ground state.", "The ground state's moments on uranium are the spins alone, without the orbital moments that spin–orbit coupling brings. The real moments on uranium, and their order, may be quite different, or they may vanish.", "In our tests on UO₂, CeO₂ and CeF₃, the gap in r²SCAN+U was about 1 to 3 eV too narrow (against the measured gaps in Chen and Kaltsoyannis, J. Phys. Chem. C 126, 11426, 2022; Lukens et al., Chemical Science, 2023; and Itoh et al., Journal of Luminescence, 2009).", "With spin–orbit coupling a gap in r²SCAN+U is usually too narrow, so it needn't be nearer the real one than the gap without.", "r²SCAN+U can choose the wrong magnetic order, or give one to a crystal that really has none."], "caution": "Some of these results are doubtful; see the notes after them.", "structure": {"cell": {"a": 17.218, "b": 8.026, "c": 5.437, "beta": 95.86}, "sites": [["Tl", "2a", 0, 0, 0], ["Tl", "4f", 0.25, 0.25, 0.5], ["U", "2d", 0, 0.5, 0.5], ["I", "4i", 0.197, 0, 0.9836], ["F", "4i", 0.3805, 0, 0.5538], ["F", "8j", 0.0218, 0.3112, 0.7575]], "relaxed_in": "r²SCAN+U (U = 1 eV on uranium)", "starting_structure": "a calculated one from the Alexandria database"}, "values": {"refractive_index_at_long_wavelengths": 1.9, "electronic_permittivity": 3.61, "refractive_index_at_589_nm": 2.01, "refractive_index_at_589_nm_by_polarisation": {"nearly perpendicular to the bc plane": 1.9, "along b": 1.98, "at 6° from c": 2.13}, "birefringence_at_long_wavelengths": 0.178, "birefringence_at_589_nm": 0.231, "abbe_number": null, "onset_of_direct_absorption_at_1_per_μm_eV": 2.41, "onset_above_band_gap_eV": 0.63, "onset_of_direct_absorption_at_10_per_μm_eV": 3.91, "direct_absorption_at_589_nm_per_μm": 0.14, "efficiency_of_an_ideal_solar_cell_0.5_μm_thick_by_direct_absorption_percent": 9.7}, "ground_state": {"method": "r²SCAN+U", "program": "dft", "energy_above_hull_meV_per_atom": 53, "magnetic_order": "ferromagnetic", "kind_of_order_is_decided_in_this_method": false}, "notes_on_the_results": {"notes": ["Every transition is moved up by 0.51 eV, which makes the least direct gap 1.79 eV, as in HSE06. That is also its band gap, to within 0.02 eV.", "The transition across r²SCAN+U's least direct gap, at the zone-boundary point k = (1, 0, −0.5), is forbidden or nearly so: its Kane energy 2|p|²/m is under 0.01 eV. The first transition at that point whose mean Kane energy is 1 eV or more lies 2.40 eV higher.", "Direct absorption that is under 1 per μm, but can still matter in a thick piece, begins at the least direct gap of 1.79 eV.", "Some polarisation reaches 1 per μm at 2.39 eV, and at 2.48 eV all of them do, a spread of 0.10 eV. The first polarisation lies along b and the last at 34° from c, 90° apart.", "Up to 9 eV, the mean ε₂, smoothed by 0.1 eV, has peaks of 0.24 at 2.6 eV, 3.8 at 5.0 eV, 3.9 at 5.6 eV and 5.6 at 6.2 eV.", "Light of 589 nm lies above the direct gap, so the index there is the real part of a complex one, which we haven't tested and which can change fast with the wavelength. The mean index rises by 0.0650 from 656 to 486 nm, for an Abbe number of 15.5, which doesn't count, since the crystal absorbs at or near those wavelengths.", "Sunlight (AM1.5G) offers 20.1 mA/cm² above the band gap of 1.78 eV, of which a film 500 nm thick on a mirror, with no reflection at its front, absorbs 7.2. With only the radiative loss of a perfect absorber with that gap, a film's efficiency would be 9.7%.", "In a magnet one shift for all transitions is crude, and those within an ion's own shell, which colour many such crystals, are missing. With Tl and uranium, spin–orbit coupling could lower the edge by anything from almost nothing to about 1.2 eV, and no value from this spectrum is corrected for that. If p, d or f levels of Tl, uranium and I form a band edge, spin–orbit coupling mixes them, which can brighten a weak or forbidden transition, though not one that parity forbids, and can shrink the spread between polarisations. r²SCAN+U misplaces the f levels of uranium, so the transitions from or to them are unreliable.", "The remaining notes are on the crystal's structure and ground state.", "The magnetic order is undecided, since the lowest states are too close to rank with confidence."]}, "run_times": {"this_property": ["HSE06 single point with band energies, 2 runs (12 atoms, 30 k-points, bands at 4 k-points, spin-polarised): 2.4 to 2.8 min each on 16 vCPUs (AMD EPYC).", "PBEsol+U single point, 2 runs (12 atoms, 9 k-points, spin-polarised): 5 s each on 4 vCPUs (AMD EPYC).", "PBEsol+U search for the lowest filling of the orbitals (12 atoms, 9 k-points, spin-polarised, light settings): 53 s on 4 vCPUs (AMD EPYC).", "r²SCAN+U single point with independent-particle optics, 2 runs (12 atoms, 120 k-points, spin-polarised): 36 s (1 k-point for the optics, 32 empty bands) and 9.6 min (78 empty bands, k·p interpolation between the k-points) on 16 vCPUs.", "Together these used 4.2 vCPU-hours."]}}